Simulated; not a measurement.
{"formula": "AsSe2", "space_group": "C2", "property": "point defect", "of": {"defect": "interstitial H"}, "method": {"name": "HSE06 supercell at one k-point, with the atoms held where r²SCAN+rVV10 left them after a search in PBEsol, and corrected for its size", "program": "VASP 6.6.1, with our DFT code for the band gap and the permittivities, and pydefect 0.10.1 for the correction", "known_error": "This sort of defect wasn't checked systematically, but donors' levels deeper than 0.1 eV were 0.3 eV from measured ones on average, and anion vacancies' 0.5 eV."}, "notes": ["Charges from +1 to −1 were calculated, in a supercell of 48 atoms whose images lie 9.9 Å apart. There, at one mean-value k-point, away from Γ, VASP relaxed 13 defect structures with PBEsol, and then, with r²SCAN+rVV10, the best at each charge that the defect held. A relaxation stops, often at its first step in the second functional, once it is predicted to gain under 4 meV more in the first or 8 meV in the second, and that gain is counted. One that runs out of steps may have up to 50 meV left. The size correction (after Kumagai and Oba) uses a static permittivity of 7.4 to 18.3 by axis.", "Only its likeliest places were calculated, so a lower one may have been missed. Only the nearest neighbours are listed, so longer bonds may be left out.", "The remaining notes are on the crystal's structure and ground state.", "The gap in r²SCAN+rVV10 is typically 20 to 30% too narrow, by our tests."], "caution": "Some of these results are doubtful; see the notes after them.", "structure": {"cell": {"a": 15.449, "b": 4.167, "c": 11.925, "beta": 124.1}, "sites": [["As", "4c", 0.1322, 0, 0.4403], ["As", "4c", 0.1841, 0.9133, 0.059], ["Se", "4c", 0.0333, 0.2789, 0.932], ["Se", "4c", 0.0916, 0.3678, 0.5662], ["Se", "4c", 0.168, 0.7924, 0.8515], ["Se", "4c", 0.2039, 0.3793, 0.3512]], "relaxed_in": "r²SCAN+rVV10", "starting_structure": "a calculated one from the Alexandria database"}, "values": {"host_band_gap_eV": 1.77, "stable_charges": [1, -1], "transition_levels": [{"charges": "+1/-1", "above_valence_band_eV": 0.92, "below_conduction_band_eV": 0.85}]}, "ground_state": {"method": "r²SCAN+rVV10", "program": "our DFT code", "energy_above_hull_meV_per_atom": 15, "magnetic_order": "none"}, "notes_on_the_results": {"notes": ["VASP then ran HSE06 on three of the defect's structures and on the perfect cell, with the atoms held. Those are the states that were stable in r²SCAN or might become so, and the hybrid hasn't tested any other charge. The valence-band top is the perfect cell's highest level, moved by r²SCAN's step from its k-point to the true top, and the gap of 1.8 eV is HSE06's by our DFT code.", "As the Fermi level rises through the gap, the defect's charge goes from +1 to −1. (+1/−1) lies 0.92 eV above the valence-band top and 0.85 eV below the conduction-band bottom. It takes more than one electron at once (negative U), and there the charge 0 lies 0.30 eV higher.", "Counting from the valence-band top, the study from r²SCAN+rVV10's energies, in the same gap, has (+1/−1) at 0.76 eV.", "At a charge of +1, it has 1 Se at 1.49 Å, and one As atom has moved 0.7 Å away from it. At a charge of −1, it has 1 Se at 1.50 Å.", "At a charge of −1 at least one starting structure didn't settle, or rearranged the whole cell, and is left out."]}, "run_times": {"this_property": ["Our DFT code, r²SCAN single point, 2 runs (12 atoms): 17 s (36 k-points) and 41 s (120 k-points) on 4 vCPUs (AMD EPYC).", "Our DFT code, r²SCAN single point with band energies (12 atoms, 36 k-points, bands at 84 k-points): 17 s on 16 vCPUs (AMD EPYC).", "Our DFT code, r²SCAN single point with band energies, 4 runs (12 atoms): from 14 s (36 k-points, bands at 15 k-points) to 25 s (81 k-points, bands at 4 k-points) on 4 vCPUs (AMD EPYC), summing to 78 s.", "Our DFT code, HSE06 single point with band energies (12 atoms, 54 k-points, bands at 6 k-points): 4.5 min on 16 vCPUs (AMD EPYC).", "Our DFT code, r²SCAN DFPT Γ-point phonons, permittivity and Born charges with their ground state (12 atoms, 80 k-points, further k-points of its own for the field's response): 1.8 min on 16 vCPUs (AMD EPYC).", "pydefect, finite-size charge corrections, 15 runs: 1 to 3 s each on 4 vCPUs (AMD EPYC), summing to 32 s.", "Its runs, timed or not, include those on the perfect crystal, and the semilocal search for the defect's structures."]}}